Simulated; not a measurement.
{"material": "amorphous SiO₂/largely crystalline HfO₂ with an oxide layer of 50% Ga and 50% Mo", "family": "dipole layers between amorphous silica and largely crystalline hafnia", "design": {"dopant": "Ga", "codopant": "Mo", "share": 50}, "added_cations_1e14_per_cm2": {"Ga": 3.63, "Mo": 3.63}, "method": "Learned potentials made this structure. NEP89 quenched the two films, and PET-MAD relaxed them, and then, with every mass set to 25 u, melted the middle of the stack at 5000 K, held it at 3200 K for 4.5 ps, cooled it to 1400 K in 9 ps and then to 100 K, and relaxed it. r²SCAN at 500 eV (PAW, Γ point, dipole correction) then relaxed it for up to 12 steps, towards 0.12 eV/Å. Atoms tagged 0 stayed where the potentials put them, and those tagged 2 moved as one body. The undoped stacks' and crystalline oxides' values were calculated beforehand in the DFT code, with the same PAW files. A threshold shift is the vacuum step of a blank, which is the same stack with a layer of HfO₂, less this stack's.", "check_against_measurements": "This method missed its check: for six elements, differences between mean shifts were 0.32 V off, where 0.25 was allowed and predicting no change gives 0.44. That supports a large change's direction, and not its size. The other quantities are unchecked. No measured shift was compared for Ga. No measured shift was compared for Mo.", "limits": "There is no silicon channel, gate metal or fixed charge, and the layer was put at the interface by hand. The potentials have no explicit long-range electrostatics. PET-MAD's energies favour large dipoles more than r²SCAN's do, so it probably exaggerates differences between layers. The slab's free faces can set its gap. The melt's height is fixed by an assumed volume for each oxide, which the added thickness mostly repeats.", "note": "This is one small glass. Its step scatters from glass to glass by 0.6 to 1.2 V, depending on the layer, so only the mean of many is a prediction. A state's shares are as the DFT code divides it among the atoms, and another division would give other shares.", "zero_of_the_shifts": "The blank only adds HfO₂ to HfO₂, which should shift nothing, yet its vacuum step lies 0.26 ± 0.05 V from that of the stack with no layer, for an unknown cause. So the zero of these shifts is unsure by about that much, and those from the blank were mostly more negative than the measured ones.", "threshold_shift_of_all_cells_V": {"mean": -0.004, "standard_error": 0.075, "cells": 128, "mean_from_the_stack_with_no_layer": 0.261}, "r2SCAN": {"vacuum_step_hafnia_less_silica_eV": -0.701, "slab_gap_eV": 1.673, "highest_filled_state_shares": {"Si": 0.0, "O": 0.95, "Hf": 0.05, "Ga": 0.0, "Mo": 0.0}, "lowest_empty_state_shares": {"Si": 0.01, "O": 0.37, "Hf": 0.02, "Ga": 0.02, "Mo": 0.58}, "threshold_shift_V": -0.692, "largest_force_left_eV_per_angstrom": 0.194, "dopants": {"Ga": {"effective_coordination_number": 3.73, "oxygen_bond_angstrom": 1.836, "share_of_its_oxygens_on_Si": 0.5, "share_of_its_oxygens_on_Hf": 0.38}, "Mo": {"effective_coordination_number": 4.02, "oxygen_bond_angstrom": 1.801, "share_of_its_oxygens_on_Si": 0.12, "share_of_its_oxygens_on_Hf": 0.65}}, "Si_O_Si_bridges": 43, "oxygens_on_one_Si": 11, "O_O_bonds": 0}, "structure_from_the_learned_potentials": {"cell_angstrom": [10.5, 10.5, 30.0], "elements": "Si O O O O O O O O O Si Si O Si O O O O O Si O O Si Si Si O O Si O O O O O Si Si Si Si O O O Si O Si O O Si O Si O O O O O O O Si Si O O Si O Si Si O O Si O O O O O Si Hf Hf O Hf Hf O O O Hf O Hf O O O O O O O O O O O Hf Hf O O O O O O O O O O O Hf O O O Hf O Hf Hf O Hf O O Hf O Hf Hf O O Hf O O Hf O O Hf Hf O Hf O O O Hf O Hf O O Hf O Ga Ga Ga Mo Mo Mo O O O O Ga O O O Mo O O O O O O O O O O", "tags": "01001000000011111010000110011010001111010101011010101011001001100001111011121212221222222221112211222112122112121211121212221112211121211112122111111111111111111111111111", "positions_angstrom": [[1.001, 0.464, 6.322], [0.744, 8.836, 9.876], [0.733, 9.462, 5.695], [10.414, 1.648, 5.98], [2.54, 9.834, 11.644], [9.079, 9.995, 8.659], [3.467, 5.588, 7.534], [7.79, 6.24, 5.334], [2.524, 7.428, 5.709], [0.857, 7.606, 7.647], [3.625, 1.691, 6.786], [9.263, 5.832, 5.917], [9.3, 3.932, 11.702], [4.015, 10.429, 11.904], [4.754, 3.26, 13.537], [8.184, 8.125, 16.493], [6.381, 7.174, 11.94], [1.061, 4.887, 7.884], [0.238, 8.987, 12.548], [0.24, 6.236, 8.277], [2.949, 3.075, 7.272], [9.174, 3.035, 8.014], [0.988, 7.881, 6.044], [8.54, 6.725, 15.74], [2.538, 4.187, 11.33], [4.939, 6.402, 5.386], [7.831, 2.153, 5.956], [3.404, 2.326, 13.504], [10.482, 6.035, 9.854], [4.55, 7.909, 7.466], [4.529, 0.872, 10.653], [6.599, 3.22, 8.014], [0.977, 0.293, 7.928], [2.572, 4.368, 8.147], [7.845, 3.16, 11.755], [0.114, 10.193, 9.161], [10.157, 5.29, 11.264], [7.327, 9.052, 10.515], [10.41, 6.859, 5.324], [5.067, 9.16, 12.186], [3.802, 6.824, 6.501], [7.708, 2.454, 10.301], [9.294, 2.764, 6.39], [7.958, 4.898, 9.598], [5.089, 1.95, 6.118], [5.837, 8.379, 10.864], [2.625, 4.005, 9.722], [7.906, 3.385, 8.991], [2.545, 2.806, 12.188], [3.947, 0.714, 8.019], [3.948, 0.816, 13.248], [9.305, 6.053, 7.541], [0.296, 0.517, 10.595], [6.349, 5.993, 7.496], [1.176, 4.993, 11.795], [5.079, 4.65, 12.79], [7.565, 9.588, 8.99], [6.233, 4.165, 5.559], [9.1, 6.403, 11.904], [6.339, 5.727, 5.889], [6.504, 0.295, 8.764], [4.928, 0.186, 9.211], [0.98, 9.652, 11.298], [2.498, 0.951, 5.874], [7.126, 8.416, 7.971], [6.422, 2.822, 6.427], [9.533, 4.225, 5.664], [7.078, 3.913, 17.04], [5.856, 6.956, 9.78], [3.948, 4.936, 11.656], [4.834, 9.112, 9.694], [5.906, 7.376, 8.201], [2.077, 3.203, 20.528], [8.879, 3.123, 20.635], [6.751, 9.733, 17.78], [8.915, 7.075, 24.247], [6.149, 7.553, 13.949], [1.911, 8.33, 22.663], [0.354, 2.105, 17.33], [1.914, 0.355, 22.857], [3.664, 9.742, 23.146], [5.413, 8.33, 22.665], [7.18, 5.289, 18.942], [0.167, 5.926, 24.671], [3.664, 3.119, 24.618], [8.914, 5.603, 22.861], [0.164, 8.365, 24.619], [5.412, 3.079, 22.661], [7.16, 3.118, 24.617], [7.163, 8.368, 24.622], [3.665, 0.678, 24.671], [3.43, 9.628, 20.925], [3.7, 4.273, 21.068], [4.25, 9.059, 18.244], [3.664, 4.49, 23.146], [0.164, 9.74, 23.149], [2.123, 6.311, 14.575], [8.4, 1.138, 17.51], [0.164, 3.117, 24.616], [7.163, 0.678, 24.676], [1.914, 3.08, 22.661], [7.429, 9.598, 20.878], [0.207, 3.984, 21.003], [3.664, 5.928, 24.674], [2.795, 6.828, 19.773], [8.913, 8.33, 22.665], [5.416, 0.354, 22.857], [0.187, 0.435, 18.628], [8.748, 2.909, 15.183], [5.413, 5.604, 22.858], [1.813, 4.156, 18.661], [7.163, 9.74, 23.151], [5.479, 4.18, 18.932], [1.915, 7.075, 24.245], [5.366, 3.049, 20.58], [8.804, 4.026, 18.83], [7.52, 0.452, 19.466], [8.913, 0.354, 22.862], [7.809, 6.898, 19.768], [5.414, 1.825, 24.245], [4.141, 3.739, 16.745], [8.914, 1.826, 24.246], [5.413, 7.075, 24.247], [7.162, 5.929, 24.671], [7.967, 0.098, 15.101], [3.29, 0.305, 19.257], [9.363, 1.346, 19.896], [0.164, 0.678, 24.672], [1.915, 1.827, 24.245], [0.179, 7.042, 19.915], [0.145, 9.465, 21.055], [1.878, 8.357, 20.549], [7.162, 4.491, 23.146], [3.18, 1.318, 17.501], [0.165, 4.491, 23.146], [1.534, 1.428, 19.744], [7.196, 4.43, 20.897], [9.1, 9.529, 18.792], [9.038, 8.246, 20.48], [1.916, 5.605, 22.855], [9.362, 3.484, 16.871], [3.66, 8.369, 24.617], [8.913, 3.079, 22.663], [2.229, 2.827, 16.774], [2.553, 2.436, 14.855], [1.436, 5.949, 19.014], [9.35, 7.944, 12.929], [7.45, 1.849, 14.577], [5.616, 2.884, 17.222], [8.586, 9.998, 16.633], [0.858, 6.061, 15.644], [5.254, 8.474, 15.604], [9.191, 5.624, 16.727], [5.063, 5.887, 13.768], [0.733, 4.275, 15.937], [7.209, 5.929, 10.863], [1.68, 9.579, 18.838], [7.087, 1.914, 20.751], [1.358, 6.719, 17.183], [5.581, 8.406, 17.358], [5.986, 1.91, 15.753], [7.844, 8.498, 13.643], [5.736, 1.617, 18.589], [7.492, 2.042, 12.814], [6.616, 4.406, 11.981], [5.953, 6.755, 17.824], [9.895, 7.002, 14.74], [10.318, 10.012, 16.541], [3.81, 1.84, 20.455], [7.268, 6.233, 14.956]]}, "structure_after_r2SCAN": {"cell_angstrom": [10.5, 10.5, 30.0], "elements": "Si O O O O O O O O O Si Si O Si O O O O O Si O O Si Si Si O O Si O O O O O Si Si Si Si O O O Si O Si O O Si O Si O O O O O O O Si Si O O Si O Si Si O O Si O O O O O Si Hf Hf O Hf Hf O O O Hf O Hf O O O O O O O O O O O Hf Hf O O O O O O O O O O O Hf O O O Hf O Hf Hf O Hf O O Hf O Hf Hf O O Hf O O Hf O O Hf Hf O Hf O O O Hf O Hf O O Hf O Ga Ga Ga Mo Mo Mo O O O O Ga O O O Mo O O O O O O O O O O", "tags": "01001000000011111010000110011010001111010101011010101011001001100001111011121212221222222221112211222112122112121211121212221112211121211112122111111111111111111111111111", "positions_angstrom": [[1.001, 0.464, 6.322], [0.742, 8.92, 9.943], [0.733, 9.462, 5.695], [10.414, 1.648, 5.98], [2.645, 9.975, 11.519], [9.079, 9.995, 8.659], [3.467, 5.588, 7.534], [7.79, 6.24, 5.334], [2.524, 7.428, 5.709], [0.857, 7.606, 7.647], [3.625, 1.691, 6.786], [9.263, 5.832, 5.917], [9.556, 4.069, 11.582], [4.107, 10.506, 11.906], [5.097, 3.199, 13.467], [8.768, 8.434, 16.546], [6.537, 7.214, 11.944], [1.061, 4.887, 7.884], [0.424, 9.313, 12.644], [0.24, 6.236, 8.277], [2.949, 3.075, 7.272], [9.174, 3.035, 8.014], [0.988, 7.881, 6.044], [9.072, 6.972, 15.866], [2.805, 4.288, 11.352], [4.939, 6.402, 5.386], [7.831, 2.153, 5.956], [3.672, 2.414, 13.547], [10.527, 6.118, 9.862], [4.55, 7.909, 7.466], [4.64, 0.941, 10.656], [6.599, 3.22, 8.014], [0.977, 0.293, 7.928], [2.572, 4.368, 8.147], [8.148, 3.262, 11.753], [0.105, 10.238, 9.171], [10.43, 5.448, 11.342], [7.359, 9.07, 10.508], [10.41, 6.859, 5.324], [5.13, 9.219, 12.191], [3.802, 6.824, 6.501], [7.847, 2.498, 10.346], [9.294, 2.764, 6.39], [7.92, 4.921, 9.545], [5.089, 1.95, 6.118], [5.881, 8.424, 10.906], [2.808, 4.081, 9.733], [7.906, 3.385, 8.991], [2.771, 2.947, 12.275], [3.947, 0.714, 8.019], [4.006, 0.853, 13.272], [9.305, 6.053, 7.541], [0.341, 0.652, 10.539], [6.349, 5.993, 7.496], [1.484, 5.156, 11.763], [5.383, 4.643, 12.856], [7.565, 9.588, 8.99], [6.233, 4.165, 5.559], [9.59, 6.512, 12.203], [6.339, 5.727, 5.889], [6.504, 0.295, 8.764], [4.938, 0.203, 9.217], [1.068, 9.838, 11.288], [2.498, 0.951, 5.874], [7.126, 8.416, 7.971], [6.422, 2.822, 6.427], [9.533, 4.225, 5.664], [8.005, 3.971, 17.096], [5.801, 6.975, 9.792], [4.246, 4.994, 11.722], [4.862, 9.136, 9.713], [5.906, 7.376, 8.201], [3.133, 3.608, 20.598], [9.925, 3.502, 20.681], [7.748, 10.141, 17.861], [9.993, 7.526, 24.295], [6.563, 7.544, 14.045], [2.989, 8.78, 22.71], [1.327, 2.336, 17.44], [2.993, 0.805, 22.905], [4.742, 10.192, 23.194], [6.492, 8.78, 22.712], [8.254, 5.635, 18.906], [1.245, 6.376, 24.718], [4.742, 3.569, 24.665], [9.992, 6.053, 22.909], [1.242, 8.816, 24.667], [6.49, 3.529, 22.709], [8.238, 3.568, 24.665], [8.242, 8.818, 24.67], [4.743, 1.129, 24.719], [4.529, 10.057, 20.968], [4.749, 4.714, 21.1], [5.344, 9.454, 18.317], [4.742, 4.941, 23.194], [1.242, 10.19, 23.197], [2.641, 6.663, 14.72], [9.355, 1.497, 17.482], [1.243, 3.567, 24.663], [8.241, 1.128, 24.724], [2.993, 3.53, 22.709], [8.463, 9.987, 20.962], [1.259, 4.393, 21.046], [4.743, 6.378, 24.721], [3.825, 7.244, 19.73], [9.991, 8.78, 22.712], [6.494, 0.804, 22.905], [1.242, 0.694, 18.796], [9.648, 3.109, 15.152], [6.491, 6.055, 22.906], [2.828, 4.555, 18.7], [8.242, 10.191, 23.199], [6.508, 4.488, 18.93], [2.994, 7.525, 24.292], [6.414, 3.471, 20.639], [9.84, 4.322, 18.854], [8.508, 0.822, 19.548], [9.991, 0.804, 22.91], [8.95, 7.234, 19.731], [6.493, 2.276, 24.292], [5.087, 4.12, 16.708], [9.992, 2.276, 24.294], [6.492, 7.526, 24.295], [8.24, 6.379, 24.719], [8.971, 0.336, 15.116], [4.436, 0.763, 19.328], [10.364, 1.718, 19.922], [1.243, 1.128, 24.719], [2.993, 2.277, 24.292], [1.251, 7.442, 20.101], [1.219, 9.93, 21.007], [2.978, 8.776, 20.583], [8.241, 4.941, 23.194], [4.308, 1.842, 17.567], [1.243, 4.941, 23.193], [2.614, 1.833, 19.767], [8.256, 4.836, 20.914], [10.073, 9.872, 18.867], [10.08, 8.616, 20.552], [2.995, 6.055, 22.902], [10.181, 3.539, 16.939], [4.738, 8.819, 24.664], [9.991, 3.53, 22.71], [3.12, 3.223, 16.908], [3.047, 2.7, 14.987], [2.415, 6.343, 19.091], [9.711, 8.093, 13.057], [8.292, 2.059, 14.658], [6.433, 3.11, 17.29], [9.497, 10.296, 16.71], [1.403, 6.396, 15.816], [5.992, 8.64, 15.72], [9.72, 5.936, 16.917], [5.512, 5.816, 13.9], [1.417, 4.619, 16.145], [7.039, 5.891, 10.738], [2.838, 9.974, 18.867], [8.124, 2.318, 20.802], [1.942, 7.094, 17.324], [6.609, 8.728, 17.402], [6.827, 2.104, 15.837], [8.124, 8.62, 13.637], [6.626, 1.853, 18.735], [7.982, 2.221, 12.921], [6.866, 4.442, 11.996], [6.88, 7.089, 17.965], [10.409, 7.258, 14.872], [11.221, 10.201, 16.644], [4.837, 2.269, 20.611], [7.808, 6.408, 15.096]]}, "run_times": ["melt and quench of 2 cells with the learned potential PET-MAD, 64 runs (170 atoms): 2,516 to 6,238 s each on 4 vCPUs (AMD EPYC, Intel Xeon).", "r²SCAN relaxation, 128 runs (170 atoms): 104 to 777 s each on 16 vCPUs (AMD EPYC, Intel Xeon).", "HSE06 single point, 4 runs (170 atoms): 717 to 987 s each on 16 vCPUs (AMD EPYC, Intel Xeon)."]}